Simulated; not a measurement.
{"formula": "Ba2Co2ClF7", "space_group": "P2_1/m", "property": "infrared spectrum", "method": {"name": "r²SCAN+U (U = 2.3 eV on Co), from the harmonic vibrations at Γ and the Born charges, with those charges from Berry phases, and with the electronic permittivity in HSE06", "program": "dft", "known_error": "In our tests of r²SCAN on 200 measured infrared and Raman lines of 41 crystals, half of the frequencies were within 1.6% and nine in ten within 7%, soft ones worst, but no intensity was compared with a measurement; none of those tests was on a magnet."}, "notes": ["In our tests HSE06's electronic permittivity was 5% below the measured one in MnO, and 7 to 25% below PBEsol+U's in four oxides.", "By symmetry, the optical modes are 21Ag + 15Bg, seen in Raman spectra alone; and 14Au + 19Bu, seen in infrared spectra alone.", "Only a few kinds of bond are examined in naming a mode's motion, so it may also stretch others.", "The lines are at their harmonic, transverse frequencies. Stability away from Γ wasn't calculated. Intensities are areas, averaged over directions and for a mole of the formula as it's written. A relative one has the largest as 100, and is null where symmetry forbids the line. Brackets give the direction of the field that is absorbed. Only the main shares of the kinetic energy are given.", "The remaining notes are on the crystal's structure and ground state.", "In our tests on five chlorides and bromides, the gap in r²SCAN with a U was up to 1.5 eV too narrow. We have tested no fluoride, whose gap may be several eV too narrow.", "r²SCAN+U can choose the wrong magnetic order, or give one to a crystal that really has none."], "structure": {"cell": {"a": 7.666, "b": 5.815, "c": 8.943, "beta": 106.96}, "sites": [["Ba", "2e", 0.1662, 0.25, 0.4109], ["Ba", "2e", 0.204, 0.25, 0.9275], ["Co", "2e", 0.6725, 0.25, 0.2664], ["Co", "2e", 0.6859, 0.25, 0.8266], ["Cl", "2e", 0.6212, 0.25, 0.5318], ["F", "2e", 0.7537, 0.25, 0.0672], ["F", "4f", 0.126, 0.5055, 0.159], ["F", "4f", 0.1396, 0.4997, 0.6545], ["F", "4f", 0.4927, 0.0023, 0.1669]], "relaxed_in": "r²SCAN+U (U = 2.3 eV on Co)", "starting_structure": "a measured one from the Crystallography Open Database"}, "values": {"infrared_active_lines": 33, "strongest_line_cm-1": 433, "its_intensity_km_per_mol": 364, "total_intensity_km_per_mol": 2630, "highest_polar_longitudinal_frequency_cm-1": 511, "lines": [{"frequency_cm-1": 37, "symmetry": "Bg", "relative_intensity": null, "raman_active": true, "kinetic_energy": "F 87%"}, {"frequency_cm-1": 42, "symmetry": "Au (∥ b)", "relative_intensity": 6, "raman_active": false, "kinetic_energy": "F 83%"}, {"frequency_cm-1": 59, "symmetry": "Ag", "relative_intensity": null, "raman_active": true, "kinetic_energy": "Ba 70%, Co 16%"}, {"frequency_cm-1": 66, "symmetry": "Bu (⊥ b)", "relative_intensity": 3, "raman_active": false, "kinetic_energy": "Ba 91%"}, {"frequency_cm-1": 74, "symmetry": "Ag", "relative_intensity": null, "raman_active": true, "kinetic_energy": "Ba 81%"}, {"frequency_cm-1": 79, "symmetry": "Bg", "relative_intensity": null, "raman_active": true, "kinetic_energy": "Ba 88%"}, {"frequency_cm-1": 82, "symmetry": "Au (∥ b)", "relative_intensity": 4, "raman_active": false, "kinetic_energy": "Ba 92%"}, {"frequency_cm-1": 84, "symmetry": "Ag", "relative_intensity": null, "raman_active": true, "kinetic_energy": "Ba 79%"}, {"frequency_cm-1": 90, "symmetry": "Bu (⊥ b)", "relative_intensity": 25, "raman_active": false, "kinetic_energy": "Ba 41%, F 33%, Co 21%"}, {"frequency_cm-1": 95, "symmetry": "Bg", "relative_intensity": null, "raman_active": true, "kinetic_energy": "Ba 73%, F 17%"}, {"frequency_cm-1": 101, "symmetry": "Bu (⊥ b)", "relative_intensity": 33, "raman_active": false, "kinetic_energy": "Ba 45%, F 28%, Co 25%"}, {"frequency_cm-1": 105, "symmetry": "Ag", "relative_intensity": null, "raman_active": true, "kinetic_energy": "Ba 42%, Co 34%, F 23%"}, {"frequency_cm-1": 114, "symmetry": "Ag", "relative_intensity": null, "raman_active": true, "kinetic_energy": "Ba 61%, F 28%"}, {"frequency_cm-1": 120, "symmetry": "Au (∥ b)", "relative_intensity": 0, "raman_active": false, "kinetic_energy": "Cl 68%, F 26%"}, {"frequency_cm-1": 123, "symmetry": "Bu (⊥ b)", "relative_intensity": 6, "raman_active": false, "kinetic_energy": "Cl 48%, Ba 43%"}, {"frequency_cm-1": 123, "symmetry": "Ag", "relative_intensity": null, "raman_active": true, "kinetic_energy": "Co 44%, Ba 23%, F 21%"}, {"frequency_cm-1": 129, "symmetry": "Bg", "relative_intensity": null, "raman_active": true, "kinetic_energy": "F 56%, Co 31%"}, {"frequency_cm-1": 129, "symmetry": "Bu (⊥ b)", "relative_intensity": 5, "raman_active": false, "kinetic_energy": "Ba 51%, Cl 38%"}, {"frequency_cm-1": 129, "symmetry": "Au (∥ b)", "relative_intensity": 36, "raman_active": false, "kinetic_energy": "F 47%, Ba 30%"}, {"frequency_cm-1": 130, "symmetry": "Ag", "relative_intensity": null, "raman_active": true, "kinetic_energy": "F 41%, Co 24%, Ba 19%"}, {"frequency_cm-1": 136, "symmetry": "Au (∥ b)", "relative_intensity": 6, "raman_active": false, "kinetic_energy": "F 79%"}, {"frequency_cm-1": 140, "symmetry": "Bg", "relative_intensity": null, "raman_active": true, "kinetic_energy": "F 83%"}, {"frequency_cm-1": 144, "symmetry": "Ag", "relative_intensity": null, "raman_active": true, "kinetic_energy": "Cl 52%, Co 27%, F 20%"}, {"frequency_cm-1": 152, "symmetry": "Bg", "relative_intensity": null, "raman_active": true, "kinetic_energy": "F 71%"}, {"frequency_cm-1": 154, "symmetry": "Bu (⊥ b)", "relative_intensity": 3, "raman_active": false, "kinetic_energy": "Co 46%, F 46%"}, {"frequency_cm-1": 174, "symmetry": "Au (∥ b)", "relative_intensity": 3, "raman_active": false, "kinetic_energy": "F 92%"}, {"frequency_cm-1": 175, "symmetry": "Bu (⊥ b)", "relative_intensity": 19, "raman_active": false, "kinetic_energy": "F 72%, Co 23%"}, {"frequency_cm-1": 180, "symmetry": "Ag", "relative_intensity": null, "raman_active": true, "kinetic_energy": "Cl 58%, Co 22%, F 18%"}, {"frequency_cm-1": 182, "symmetry": "Au (∥ b)", "relative_intensity": 0, "raman_active": false, "kinetic_energy": "F 92%"}, {"frequency_cm-1": 187, "symmetry": "Bu (⊥ b)", "relative_intensity": 52, "raman_active": false, "kinetic_energy": "Cl 44%, F 25%, Co 24%"}, {"frequency_cm-1": 187, "symmetry": "Ag", "relative_intensity": null, "raman_active": true, "kinetic_energy": "Co 38%, F 29%, Cl 27%"}, {"frequency_cm-1": 187, "symmetry": "Bg", "relative_intensity": null, "raman_active": true, "kinetic_energy": "Cl 74%, F 24%"}, {"frequency_cm-1": 197, "symmetry": "Au (∥ b)", "relative_intensity": 15, "raman_active": false, "kinetic_energy": "F 85%"}, {"frequency_cm-1": 202, "symmetry": "Bg", "relative_intensity": null, "raman_active": true, "kinetic_energy": "F 86%"}, {"frequency_cm-1": 205, "symmetry": "Ag", "relative_intensity": null, "raman_active": true, "kinetic_energy": "F 62%, Co 27%"}, {"frequency_cm-1": 208, "symmetry": "Bu (⊥ b)", "relative_intensity": 29, "raman_active": false, "kinetic_energy": "F 59%, Co 37%"}, {"frequency_cm-1": 214, "symmetry": "Bu (⊥ b)", "relative_intensity": 41, "raman_active": false, "kinetic_energy": "F 58%, Co 37%"}, {"frequency_cm-1": 219, "symmetry": "Ag", "relative_intensity": null, "raman_active": true, "kinetic_energy": "F 61%, Co 29%"}, {"frequency_cm-1": 220, "symmetry": "Au (∥ b)", "relative_intensity": 30, "raman_active": false, "kinetic_energy": "F 89%"}, {"frequency_cm-1": 224, "symmetry": "Bu (⊥ b)", "relative_intensity": 27, "raman_active": false, "kinetic_energy": "F 65%, Co 28%"}, {"frequency_cm-1": 225, "symmetry": "Bg", "relative_intensity": null, "raman_active": true, "kinetic_energy": "F 82%"}, {"frequency_cm-1": 229, "symmetry": "Bg", "relative_intensity": null, "raman_active": true, "kinetic_energy": "F 78%"}, {"frequency_cm-1": 231, "symmetry": "Au (∥ b)", "relative_intensity": 8, "raman_active": false, "kinetic_energy": "F 68%, Co 32%"}, {"frequency_cm-1": 237, "symmetry": "Ag", "relative_intensity": null, "raman_active": true, "kinetic_energy": "F 91%"}, {"frequency_cm-1": 246, "symmetry": "Au (∥ b)", "relative_intensity": 12, "raman_active": false, "kinetic_energy": "F 80%, Co 18%"}, {"frequency_cm-1": 249, "symmetry": "Bu (⊥ b)", "relative_intensity": 16, "raman_active": false, "kinetic_energy": "F 72%, Co 16%"}, {"frequency_cm-1": 250, "symmetry": "Bg", "relative_intensity": null, "raman_active": true, "kinetic_energy": "F 93%"}, {"frequency_cm-1": 252, "symmetry": "Ag", "relative_intensity": null, "raman_active": true, "kinetic_energy": "F 86%"}, {"frequency_cm-1": 256, "symmetry": "Bu (⊥ b)", "relative_intensity": 22, "raman_active": false, "kinetic_energy": "F 52%, Co 29%, Cl 19%"}, {"frequency_cm-1": 262, "symmetry": "Ag", "relative_intensity": null, "raman_active": true, "kinetic_energy": "F 92%"}, {"frequency_cm-1": 263, "symmetry": "Bg", "relative_intensity": null, "raman_active": true, "kinetic_energy": "F 79%, Co 19%"}, {"frequency_cm-1": 285, "symmetry": "Bu (⊥ b)", "relative_intensity": 45, "raman_active": false, "kinetic_energy": "F 93%"}, {"frequency_cm-1": 288, "symmetry": "Ag", "relative_intensity": null, "raman_active": true, "kinetic_energy": "F 76%, Co 22%"}, {"frequency_cm-1": 298, "symmetry": "Bu (⊥ b)", "relative_intensity": 18, "raman_active": false, "kinetic_energy": "F 83%"}, {"frequency_cm-1": 300, "symmetry": "Au (∥ b)", "relative_intensity": 28, "raman_active": false, "kinetic_energy": "F 88%", "motion": "stretches Co–F"}, {"frequency_cm-1": 311, "symmetry": "Bg", "relative_intensity": null, "raman_active": true, "kinetic_energy": "F 94%", "motion": "stretches Co–F"}, {"frequency_cm-1": 315, "symmetry": "Ag", "relative_intensity": null, "raman_active": true, "kinetic_energy": "F 75%, Co 22%"}, {"frequency_cm-1": 356, "symmetry": "Ag", "relative_intensity": null, "raman_active": true, "kinetic_energy": "F 88%", "motion": "stretches Co–F"}, {"frequency_cm-1": 360, "symmetry": "Au (∥ b)", "relative_intensity": 0, "raman_active": false, "kinetic_energy": "F 64%, Co 36%", "motion": "stretches Co–F"}, {"frequency_cm-1": 363, "symmetry": "Bu (⊥ b)", "relative_intensity": 47, "raman_active": false, "kinetic_energy": "F 75%, Co 24%", "motion": "stretches Co–F"}, {"frequency_cm-1": 367, "symmetry": "Bg", "relative_intensity": null, "raman_active": true, "kinetic_energy": "F 62%, Co 37%", "motion": "stretches Co–F"}, {"frequency_cm-1": 404, "symmetry": "Bu (⊥ b)", "relative_intensity": 47, "raman_active": false, "kinetic_energy": "F 86%", "motion": "stretches Co–F"}, {"frequency_cm-1": 405, "symmetry": "Ag", "relative_intensity": null, "raman_active": true, "kinetic_energy": "F 82%, Co 18%", "motion": "stretches Co–F"}, {"frequency_cm-1": 427, "symmetry": "Ag", "relative_intensity": null, "raman_active": true, "kinetic_energy": "F 78%, Co 21%", "motion": "stretches Co–F"}, {"frequency_cm-1": 432, "symmetry": "Bg", "relative_intensity": null, "raman_active": true, "kinetic_energy": "F 79%, Co 21%", "motion": "stretches Co–F"}, {"frequency_cm-1": 433, "symmetry": "Au (∥ b)", "relative_intensity": 100, "raman_active": false, "kinetic_energy": "F 81%, Co 19%", "motion": "stretches Co–F"}, {"frequency_cm-1": 445, "symmetry": "Bu (⊥ b)", "relative_intensity": 15, "raman_active": false, "kinetic_energy": "F 91%", "motion": "stretches Co–F"}, {"frequency_cm-1": 496, "symmetry": "Bu (⊥ b)", "relative_intensity": 21, "raman_active": false, "kinetic_energy": "F 95%", "motion": "stretches Co–F"}, {"frequency_cm-1": 502, "symmetry": "Ag", "relative_intensity": null, "raman_active": true, "kinetic_energy": "F 94%", "motion": "stretches Co–F"}]}, "ground_state": {"method": "r²SCAN+U", "program": "dft", "energy_above_hull_meV_per_atom": 0, "magnetic_order": "ferrimagnetic"}, "notes_on_the_results": {"notes": ["The Born charges, as means over directions and each element's atoms, are 2.70 for Ba, 2.19 for Co, −1.08 for Cl and −1.24 for F. A line's dipole needn't follow from the mean Born charges, since their principal values run from −1.84 to −0.81 for F.", "The remaining notes are on the crystal's structure and ground state.", "Its opposed Co moments are equal, as in an antiferromagnet, and it counts as ferrimagnetic only because no symmetry relates their sites."]}, "run_times": {"this_property": ["r²SCAN+U finite-difference Γ-point phonons with their ground state (24 atoms, 24 k-points, spin-polarised): 6.9 min on 16 vCPUs (AMD EPYC).", "r²SCAN+U single point with Berry-phase polarisation, 43 runs (24 atoms, 36 k-points, spin-polarised): 15 to 36 s each on 16 vCPUs (AMD EPYC), summing to 19 min.", "HSE06 single point (24 atoms, 8 k-points, spin-polarised): 3.7 min on 16 vCPUs (AMD EPYC).", "HSE06 DFPT permittivity and Born charges with their ground state (24 atoms, 8 k-points, further k-points of its own for the field's response, spin-polarised): 4.7 min on 32 vCPUs (AMD EPYC).", "Together these used 10 vCPU-hours."]}}